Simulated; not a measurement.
{"formula": "Bi4Te2O9Br2", "space_group": "P4mm", "property": "electric field gradients and quadrupole couplings", "method": {"name": "r²SCAN+rVV10", "program": "dft", "known_error": "In our tests on 74 crystals, 83 quadrupole couplings of various elements lay typically 10% from the measured ones, and within 25% four times in five, though small ones can be far off."}, "notes": ["The gradients are for atoms at rest. Vzz is the tensor's principal value of largest size. A coupling is the size of eQVzz/h, for the isotope's tabulated quadrupole moment Q (Stone, IAEA, INDC(NDS)-0833, 2021, and for Bi arXiv:2503.19488). A site's number counts its element's sites in the structure's order. The gradients are calculated with harder PAW data than usual, which can change the gradients at elements other than Bi by about a tenth.", "Spin–orbit coupling is left out, which can move the gradients at and beside Bi and Te. In our tests it moved some heavy elements' by next to nothing, and Bi's in Bi₂Se₃ by over half.", "The remaining notes are on the crystal's structure and ground state.", "Without spin–orbit coupling, a wide gap in r²SCAN+rVV10 of an oxide of Bi is typically within about 10% of the measured edge of absorption.", "With spin–orbit coupling a gap in r²SCAN+rVV10 is usually too narrow, so it needn't be nearer the real one than the gap without."], "caution": "Some of these results are doubtful; see the notes after them.", "structure": {"cell": {"a": 5.498, "c": 9.34}, "sites": [["Bi", "1a", 0, 0, 0], ["Bi", "1b", 0.5, 0.5, 0.0147], ["Bi", "2c", 0.5, 0, 0.7402], ["Te", "1a", 0, 0, 0.4912], ["Te", "1b", 0.5, 0.5, 0.442], ["Br", "2c", 0.5, 0, 0.2028], ["O", "1a", 0, 0, 0.6902], ["O", "4d", 0.257, 0.257, 0.8843], ["O", "4d", 0.2697, 0.2697, 0.5369]], "relaxed_in": "r²SCAN+rVV10", "starting_structure": "a calculated one from the Materials Project"}, "values": {"sites": {"Bi1": {"Vzz_1e21_V_per_m2": -12.7, "asymmetry": 0.0, "Vzz_axis": "along c", "isotope": "209Bi", "quadrupole_coupling_size_MHz": 129, "highest_NQR_line_MHz": 21.5}, "Bi2": {"Vzz_1e21_V_per_m2": -25.5, "asymmetry": 0.0, "Vzz_axis": "along c", "isotope": "209Bi", "quadrupole_coupling_size_MHz": 260, "highest_NQR_line_MHz": 43.3}, "Bi3": {"Vzz_1e21_V_per_m2": -9.12, "asymmetry": 0.21, "Vzz_axis": "along c", "isotope": "209Bi", "quadrupole_coupling_size_MHz": 93.1, "highest_NQR_line_MHz": 15.5}, "Te1": {"Vzz_1e21_V_per_m2": -64.6, "asymmetry": 0.0}, "Te2": {"Vzz_1e21_V_per_m2": -39.8, "asymmetry": 0.0}, "Br": {"Vzz_1e21_V_per_m2": -0.88, "asymmetry": 0.37, "isotope": "79Br", "quadrupole_coupling_size_MHz": 6.59, "highest_NQR_line_MHz": 3.37}, "O1": {"Vzz_1e21_V_per_m2": 11.5, "asymmetry": 0.0, "isotope": "17O", "quadrupole_coupling_size_MHz": 7.09, "highest_NQR_line_MHz": 2.13}, "O2": {"Vzz_1e21_V_per_m2": -2.04, "asymmetry": 0.98, "isotope": "17O", "quadrupole_coupling_size_MHz": 1.26, "highest_NQR_line_MHz": 0.335}, "O3": {"Vzz_1e21_V_per_m2": 11.2, "asymmetry": 0.69, "isotope": "17O", "quadrupole_coupling_size_MHz": 6.91, "highest_NQR_line_MHz": 1.92}}}, "ground_state": {"method": "r²SCAN+rVV10", "program": "dft", "energy_above_hull_meV_per_atom": 31, "magnetic_order": "none"}, "notes_on_the_results": {"notes": ["By Löwdin's projections, Bi1's p orbital along the axis of Vzz holds 0.62 electrons, and the two across it 0.55 each on average; Bi2's p orbital along the axis of Vzz holds 0.66 electrons, and the two across it 0.56 each on average; Bi3's p orbital along the axis of Vzz holds 0.54 electrons, and the two across it 0.51 each on average. These counts move charge from anions to cations, so they compare only between sites with like neighbours, and to about 0.03 electron. In our tests an imbalance of under 0.2 electron followed the gradient poorly.", "Where the asymmetry is near 1, Vzz's sign and axis say little.", "The remaining notes are on the crystal's structure and ground state.", "Learned potentials relaxed some other structures of this formula and put them higher, and DFT didn't calculate them, so one may still be lower."]}, "run_times": {"this_property": ["r²SCAN+rVV10 single point with electric field gradients (17 atoms, 128 k-points, 800 eV cutoff): 1.9 min on 4 vCPUs (Intel Xeon).", "r²SCAN+rVV10 single point (17 atoms, 128 k-points): 52 s on 4 vCPUs (Intel Xeon).", "Together these used 11 vCPU-minutes."]}}